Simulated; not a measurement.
{"formula": "ZnMnAlS4", "space_group": "Imma", "property": "plasma frequency and Fermi velocity", "method": {"name": "r²SCAN", "program": "The DFT code and BoltzTraP2 26.3.1", "known_error": "In our tests on 28 metals, its plasma frequencies missed the measured ones by 13% in the median and were mostly too high, most of all in the magnets Fe and FeSn, at 1.7 and 2.6 times the measured."}, "notes": ["BoltzTraP2 interpolated the bands from 343 irreducible k-points. The sums over the Fermi surface are at 300 K, without spin–orbit coupling. The plasma frequency is Drude's, unscreened. All electrons are taken to have one mean free path λ, which isn't calculated. Correlations that make electrons heavier are left out.", "These are the figures of the magnetic order that is given, and can change much with that order.", "The remaining notes are on the crystal's structure and ground state.", "Without a U, r²SCAN can turn an insulating sulfide or selenide with moments into a metal, as r²SCAN did GaV₄S₈ in our tests, though most such metals had no gap in HSE06 either.", "r²SCAN can give a metal moments that are too large, or that the real one lacks, and can choose the wrong order."], "structure": {"cell": {"a": 7.153, "b": 7.178, "c": 9.914}, "sites": [["Zn", "4e", 0, 0.25, 0.626], ["Mn", "4c", 0.25, 0.25, 0.25], ["Al", "4a", 0, 0, 0], ["S", "8h", 0, 0.0151, 0.2407], ["S", "8i", 0.2291, 0.25, 0.0068]], "relaxed_in": "r²SCAN", "starting_structure": "a calculated one from the Alexandria database"}, "values": {"plasma_frequency_eV": 1.77, "rms_fermi_velocity_1e5_m_per_s": 3.07, "resistivity_times_mean_free_path_1e-16_ohm_m2": 51.3, "lowest_plasma_frequency_eV": 1.55, "highest_plasma_frequency_eV": 1.88, "resistivity_times_mean_free_path_along_best_axis_1e-16_ohm_m2": 45.2, "resistivity_times_mean_free_path_along_worst_axis_1e-16_ohm_m2": 65.5, "spin_polarisation_of_current_percent": 100}, "ground_state": {"method": "r²SCAN", "program": "dft", "energy_above_hull_meV_per_atom": 23, "magnetic_order": "ferromagnetic"}, "notes_on_the_results": {"notes": ["The plasma frequency is 1.88 eV along a, 1.86 along b and 1.55 along c, with a root mean square of 1.77.", "The resistivity times λ is 45.2 × 10⁻¹⁶ Ω m² along b, 47.4 along a and 65.5 along c, with a harmonic mean of 51.3.", "The mean plasma frequency is 1.77 eV for the majority spin and 0.00 eV for the minority spin, which add in squares. In these sums the two spins have 0.23 and 0.00 states per eV and atom. With one relaxation time, the current's spin polarisation is 100%, in favour of the majority spin."]}, "run_times": {"this_property": ["r²SCAN single point with band energies, 5 runs (14 atoms, 384 k-points, spin-polarised): from 21 s (bands at 58 k-points) to 52 s (bands at 343 k-points) on 16 vCPUs (AMD EPYC), summing to 3.1 min.", "BoltzTraP2, band interpolation and Boltzmann transport, 3 runs (14 atoms, 5 bands): from 3 s (58 irreducible k-points) to 4 s (343 irreducible k-points) on 4 vCPUs (AMD EPYC), summing to 10 s.", "Together these used 51 vCPU-minutes."]}}